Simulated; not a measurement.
{"formula": "C12H32Cl2CuN4O8", "space_group": "P-1", "property": "magnetic ground state among collinear orders", "method": {"name": "r²SCAN+rVV10", "program": "dft", "known_error": "On insulators without a U in our tests, it told rightly whether a magnet has a net moment or is an antiferromagnet in 124 of 135, missed measured ordered moments by 0.4 μB on average, and gave an order to 9 of 22 that really have none. Its competing phases and elements may have used any of our builds. Put on one zero, their energies agreed within 0.13 meV per atom in nine of ten, but about one magnetic run in fifty ended in another state."}, "notes": ["The moments are spins alone, and a site's is that within a sphere whose radius is about 0.4 of its atom's shortest bond.", "A label such as N1 counts that element's sites, in the structure's order.", "Without a U, the gap in r²SCAN+rVV10 of a compound with moments on an open d shell can be several times too narrow."], "caution": "Some of these results are doubtful; see the notes after them.", "values": {"magnetic_order": "ferromagnetic", "kind_of_order_is_decided_in_this_method": false, "net_moment_μB_per_formula_unit": 1.0, "magnetisation_T": 0.023, "site_moments_μB": {"N1": 0.09, "N2": 0.03, "Cu": 0.57}, "list_of_orders": [{"order": "spins opposed in all of the Cu–Cu pairs at 7.69 Å, all at 8.46 Å and none at 9.71 Å", "energy_meV_per_magnetic_atom": -0.1}, {"order": "spins opposed in none of the Cu–Cu pairs at 7.69 Å, none at 8.46 Å and all at 9.71 Å", "energy_meV_per_magnetic_atom": -0.1}, {"order": "spins opposed in all of the Cu–Cu pairs at 7.69 Å, none at 8.46 Å and all at 9.71 Å", "energy_meV_per_magnetic_atom": -0.1}, {"order": "spins opposed in none of the Cu–Cu pairs at 7.69 Å, all at 8.46 Å and none at 9.71 Å", "energy_meV_per_magnetic_atom": -0.1}, {"order": "parallel spins", "energy_meV_per_magnetic_atom": 0}]}, "structure": {"cell": {"a": 7.693, "b": 8.461, "c": 9.708, "alpha": 65.11, "beta": 66.81, "gamma": 64.48}, "sites": [["N", "2i", 0.0595, 0.1302, 0.7592], ["N", "2i", 0.1496, 0.7685, 0.9413], ["H", "2i", -0.0236, 0.967, 0.7005], ["H", "2i", 0.0446, 0.7102, 0.9663], ["H", "2i", 0.0585, 0.6643, 0.4282], ["H", "2i", 0.1175, 0.5972, 0.2619], ["H", "2i", 0.1729, 0.2981, 0.7826], ["H", "2i", 0.1841, 0.0312, 0.561], ["H", "2i", 0.2522, 0.671, 0.0013], ["H", "2i", 0.2525, 0.3501, 0.4856], ["H", "2i", 0.2732, 0.6977, 0.729], ["H", "2i", 0.3033, 0.8334, 0.2938], ["H", "2i", 0.3419, 0.8058, 0.1134], ["H", "2i", 0.3343, 0.0722, 0.7998], ["H", "2i", 0.3921, 0.8196, 0.7521], ["H", "2i", 0.4198, 0.6128, 0.2676], ["H", "2i", 0.4326, 0.1304, 0.5135], ["H", "2i", 0.455, 0.3027, 0.5558], ["Cu", "1a", 0, 0, 0], ["C", "2i", 0.1041, 0.7079, 0.2991], ["C", "2i", 0.1142, 0.9861, 0.6869], ["C", "2i", 0.2328, 0.1863, 0.732], ["C", "2i", 0.248, 0.809, 0.7708], ["C", "2i", 0.302, 0.7435, 0.2406], ["C", "2i", 0.3486, 0.2455, 0.5614], ["O", "2i", 0.0441, 0.3931, 0.1883], ["O", "2i", 0.2715, 0.1933, 0.0368], ["O", "2i", 0.2961, 0.131, 0.2914], ["O", "2i", 0.3827, 0.3829, 0.0843], ["Cl", "2i", 0.2489, 0.2747, 0.1501]], "relaxed_in": "r²SCAN+rVV10", "starting_structure": "a measured one from the Crystallography Open Database"}, "ground_state": {"method": "r²SCAN+rVV10", "program": "dft", "energy_above_hull_meV_per_atom": 435}, "notes_on_the_results": {"notes": ["By their coarse meshes of k-points, the list's energies can be several meV off.", "Its volume ends 8% smaller than in the measured structure from which it began. The calculation leaves out thermal and zero-point expansion.", "The magnetic order is undecided, since the lowest states are too close to rank with confidence. One of them has opposed spins and no net moment, and the values are for another. The spins lie 7.7 Å or more apart and hardly couple, so they would be paramagnetic at all but the lowest temperatures.", "No state is clearly lower than this one, of those found from nine collinear starts. The list's distances and energies, per Cu, are from rougher runs with fewer k-points, on the structure relaxed from parallel spins. With the full k-points, and relaxed only where that promised a gain, the best other state lies 0.1 meV per Cu lower. That is so slight that parallel spins are shown by convention. The list leaves out further states, from −0.1 up."]}}